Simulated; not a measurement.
{"material": "HfO2 with Y on 6.25% of the cation sites and Mo on 3.12% of the cation sites, stress-free", "series": ["Fluorite oxides with 2 Y on cation sites and 1 Mo on cation sites, in a cell of 32 formula units, stress-free: the host changes", "HfO2 with 2 X on cation sites and 1 Mo on cation sites, in a cell of 32 formula units, stress-free: the element X changes", "HfO2 with 2n Y on cation sites and n Mo on cation sites, in a cell of 32 formula units, stress-free: the number n changes"], "method": "Plane-wave PAW DFT in our DFT code, with static nuclei, in a neutral periodic cell of 32 formula units, Hf29Y2MoO64. Structures were searched with the learned potential PET-MAD, which also proposed the steps, and relaxed on r²SCAN+rVV10's forces at the k-point (¼, ¼, ¼). Values in r²SCAN, PBEsol and LDA are each relaxed again in that functional, on its own lattice, and HSE06's are single points on the r²SCAN+rVV10 structures. Energies, gaps and charges are taken on four k-points that include Γ, after a search for lower electronic states, which also tries spin in the main method, and in the others if the gap is narrow. A gap is between the last filled and the first empty level there, a defect's included. The smooth cutoff is centred at 570 eV, or 510 eV in HSE06. The cell's edges are free and its angles held, but for the monoclinic phase's own. The polar phase's long axis is a, its polar and spacer layers alternate along b, and its polar axis is c. Space groups are those of the pure oxides. Each phase was tested for a plateau by relaxing its atoms further, towards 0.001 eV/Å, and then its cell if they moved, and any fall of over 0.5 meV per formula unit was kept. The cations are in one fixed quasi-random arrangement. Coordinations are Hoppe's effective ones, with their weighted bond lengths. The search for the tetragonal phase leans against forms in which Hf and Zr lose their eighth bond, and of two searches for a sevenfold phase, one that keeps it whole is preferred to one that half collapses. Two cells' levels are lined up by the mean electrostatic potential at their O atoms. There is no vibrational, surface or interface energy.", "known_errors": ["The checks against measurements give mean differences, for r²SCAN+rVV10 unless another method is named. Our marks were set beforehand. A value's is in brackets, and changes between compositions or stresses have to be within 50% of their size, with 80% going the right way.", "The polar phase's lattice constants, against measured ones of HfO2 with Ce, Y or Zr and of ZrO2: 0.6% off on 16 values (mark 1%). This met our marks.", "The HSE06 gap, against a film of Hf0.5Zr0.5O2: 6% too high on 1 value (mark 10%). This met our marks.", "The tetragonal phase's energy over the monoclinic's at 0 K, against the heats of that change in hot HfO2 and ZrO2: 28% too high on 2 values (mark 30%); the change is 98% off. This missed our marks.", "Whether the dopants with which one lab found a high remanent polarisation (Y, La, Sr, Ba, Nd, Sm and Er) favour polar over monoclinic HfO2, at 6.25%, more than those with a low one (Al, Ga, In, Mg, Co and Ni): 42 of 42 pairs go the right way. This met our marks. The order within either group wasn't tested.", "Which way HfO2's phases move with more Y, Sr, Ba, Mg or Ce, against experiment: 5 of 6 go the right way. This met our marks. The wrong one is Mg's.", "Other dopants weren't checked, nor the effects of vacancies or strain.", "VASP's r²SCAN+rVV10 differs by 6% on 23 energies (of 36 meV per formula unit on average).", "In undoped crystals, on 33 energies (of 47 meV per formula unit on average), the differences from the RPA are 6% for r²SCAN+rVV10, 33% for r²SCAN, 13% for PBEsol, 35% for LDA and 50% for HSE06.", "A doped cell's stress-free phases are searched twice, the second time harder. So a lower form may remain.", "Another quasi-random arrangement of the dopants changed 84 energies between phases by 24% on average, and 28 meV per formula unit at most."], "doubts": ["Some of these results are doubtful; see the notes after them."], "energy_over_the_polar_phase_meV_per_formula_unit": {"monoclinic (P2₁/c)": {"r²SCAN+rVV10": -35.3, "r²SCAN": -51.9, "PBEsol": -52.0, "LDA": -40.9, "HSE06": -59.6, "methods_agree_on_the_sign": "yes"}, "antipolar orthorhombic (Pbca)": {"r²SCAN+rVV10": -18.9, "r²SCAN": -14.4, "PBEsol": -15.7, "LDA": -18.3, "HSE06": -11.2, "methods_agree_on_the_sign": "yes"}, "tetragonal (P4₂/nmc)": {"r²SCAN+rVV10": 41.7, "r²SCAN": 41.6, "PBEsol": 33.3, "LDA": 29.4, "HSE06": 34.3, "methods_agree_on_the_sign": "yes"}, "non-polar orthorhombic (Pbcn)": {"r²SCAN+rVV10": 64.7, "r²SCAN": 20.3, "PBEsol": 60.2, "LDA": 119.9, "HSE06": -5.3, "methods_agree_on_the_sign": "no"}}, "lowest_of_these": {"r²SCAN+rVV10": "monoclinic", "r²SCAN": "monoclinic", "PBEsol": "monoclinic", "LDA": "monoclinic", "HSE06": "monoclinic"}, "r²SCAN+rVV10_over_the_polar_phase_in_two_other_quasi_random_arrangements_searched_once_meV_per_formula_unit": [{"monoclinic": -36.8, "antipolar": -18.7, "tetragonal": 28.5, "Pbcn": 49.3}, {"monoclinic": -36.8, "antipolar": -15.6, "tetragonal": 40.6, "Pbcn": 47.8}], "changes": {"from": "HfO2, stress-free", "the monoclinic (P2₁/c) phase's energy over the polar phase's, in meV per formula unit": {"r²SCAN+rVV10": 8.9, "r²SCAN": 9.8, "PBEsol": 8.8, "LDA": 8.7, "HSE06": 9.7, "methods_agree_on_the_sign": "yes"}, "the antipolar orthorhombic (Pbca) phase's energy over the polar phase's, in meV per formula unit": {"r²SCAN+rVV10": 0.9, "r²SCAN": 1.6, "PBEsol": 1.0, "LDA": 0.3, "HSE06": 2.2, "methods_agree_on_the_sign": "too close to tell"}, "the tetragonal (P4₂/nmc) phase's energy over the polar phase's, in meV per formula unit": {"r²SCAN+rVV10": -39.6, "r²SCAN": -41.1, "PBEsol": -42.0, "LDA": -38.9, "HSE06": -42.9, "methods_agree_on_the_sign": "yes"}, "the non-polar orthorhombic (Pbcn) phase's energy over the polar phase's, in meV per formula unit": {"r²SCAN+rVV10": -1.2, "r²SCAN": -0.1, "PBEsol": -2.4, "LDA": -3.1, "HSE06": -1.2, "methods_agree_on_the_sign": "too close to tell"}, "the polar phase's gap, in eV": {"r²SCAN+rVV10": -2.87, "r²SCAN": -2.84, "PBEsol": -2.53, "LDA": -2.54, "HSE06": -3.03, "methods_agree_on_the_sign": "yes"}, "the polar phase's last filled and first empty levels, in eV": {"HSE06": [0.06, -2.97]}}, "phases": {"polar orthorhombic (Pca2₁)": {"search": "PET-MAD relaxed 51 starts, of which 51 kept this phase, and r²SCAN+rVV10 refined 2.", "r²SCAN+rVV10": {"a_b_c_A": [5.245, 5.034, 5.059], "volume_per_cation_site_A3": 33.39, "by_element": {"Y": {"coordination": 6.7, "bond_A": 2.257, "bader_charge_e": 2.25}, "Hf": {"coordination": 6.7, "bond_A": 2.131, "bader_charge_e": 2.73}, "Mo": {"coordination": 6.0, "bond_A": 1.958, "bader_charge_e": 2.85}, "O": {"coordination": 3.3, "bond_A": 2.125, "bader_charge_e": -1.35}}, "mean_anion_shifts_from_fluorite_A": {"tetragonal_along_a": 0.353, "polar_along_c": 0.283, "antipolar_along_c": 0.281}, "rms_shift_from_the_pure_phase_A": 0.08}, "r²SCAN": {"a_b_c_A": [5.263, 5.047, 5.075]}, "PBEsol": {"a_b_c_A": [5.241, 5.033, 5.057]}, "LDA": {"a_b_c_A": [5.193, 4.992, 5.012]}, "gap_eV": {"r²SCAN+rVV10": 2.11, "r²SCAN": 2.14, "PBEsol": 1.85, "LDA": 1.83, "HSE06": 3.11}}, "monoclinic (P2₁/c)": {"search": "PET-MAD relaxed 51 starts, of which 51 kept this phase, and r²SCAN+rVV10 refined 2.", "r²SCAN+rVV10": {"a_b_c_A": [5.269, 5.102, 5.198], "angles_deg": [90.0, 90.0, 99.2], "volume_per_cation_site_A3": 34.49, "by_element": {"Y": {"coordination": 6.7, "bond_A": 2.246, "bader_charge_e": 2.23}, "Hf": {"coordination": 6.7, "bond_A": 2.126, "bader_charge_e": 2.72}, "Mo": {"coordination": 5.8, "bond_A": 1.951, "bader_charge_e": 2.85}, "O": {"coordination": 3.4, "bond_A": 2.124, "bader_charge_e": -1.35}}}, "r²SCAN": {"a_b_c_A": [5.31, 5.127, 5.194], "angles_deg": [90.0, 90.0, 99.4]}, "PBEsol": {"a_b_c_A": [5.282, 5.109, 5.189], "angles_deg": [90.0, 90.0, 99.5]}, "LDA": {"a_b_c_A": [5.222, 5.061, 5.154], "angles_deg": [90.0, 90.0, 99.5]}, "gap_eV": {"r²SCAN+rVV10": 2.05, "r²SCAN": 2.03, "PBEsol": 1.75, "LDA": 1.76, "HSE06": 3.02}, "last_filled_and_first_empty_levels'_shifts_from_the_polar_phase_eV": {"HSE06": [0.03, -0.06]}}, "antipolar orthorhombic (Pbca)": {"search": "PET-MAD relaxed 51 starts, of which 51 kept this phase, and r²SCAN+rVV10 refined 2.", "r²SCAN+rVV10": {"a_b_c_A": [5.229, 5.006, 5.062], "volume_per_cation_site_A3": 33.13, "by_element": {"Y": {"coordination": 6.8, "bond_A": 2.262, "bader_charge_e": 2.25}, "Hf": {"coordination": 6.8, "bond_A": 2.133, "bader_charge_e": 2.73}, "Mo": {"coordination": 6.4, "bond_A": 1.977, "bader_charge_e": 2.85}, "O": {"coordination": 3.4, "bond_A": 2.128, "bader_charge_e": -1.35}}}, "r²SCAN": {"a_b_c_A": [5.239, 5.021, 5.078]}, "PBEsol": {"a_b_c_A": [5.226, 5.005, 5.06]}, "LDA": {"a_b_c_A": [5.185, 4.963, 5.014]}, "gap_eV": {"r²SCAN+rVV10": 2.2, "r²SCAN": 2.18, "PBEsol": 1.91, "LDA": 1.93, "HSE06": 3.19}, "last_filled_and_first_empty_levels'_shifts_from_the_polar_phase_eV": {"HSE06": [-0.13, -0.04]}}, "tetragonal (P4₂/nmc)": {"search": "PET-MAD relaxed 51 starts, of which 51 kept this phase, and r²SCAN+rVV10 refined 2.", "r²SCAN+rVV10": {"a_b_c_A": [5.175, 5.082, 5.065], "volume_per_cation_site_A3": 33.3, "by_element": {"Y": {"coordination": 7.8, "bond_A": 2.308, "bader_charge_e": 2.26}, "Hf": {"coordination": 6.6, "bond_A": 2.137, "bader_charge_e": 2.74}, "Mo": {"coordination": 4.1, "bond_A": 1.808, "bader_charge_e": 2.82}, "O": {"coordination": 3.2, "bond_A": 2.125, "bader_charge_e": -1.36}}, "rms_shift_from_the_pure_phase_A": 0.18, "share_of_Hf_and_Zr_with_eight_bonds_of_those_that_vacancies_allow": 0.86}, "r²SCAN": {"a_b_c_A": [5.216, 5.091, 5.079]}, "PBEsol": {"a_b_c_A": [5.095, 5.139, 5.084]}, "LDA": {"a_b_c_A": [5.059, 5.079, 5.037]}, "gap_eV": {"r²SCAN+rVV10": 2.65, "r²SCAN": 2.69, "PBEsol": 2.16, "LDA": 2.2, "HSE06": 3.66}, "last_filled_and_first_empty_levels'_shifts_from_the_polar_phase_eV": {"HSE06": [-0.12, 0.43]}}, "non-polar orthorhombic (Pbcn)": {"search": "PET-MAD relaxed 51 starts, of which 51 kept this phase, and r²SCAN+rVV10 refined 2.", "r²SCAN+rVV10": {"a_b_c_A": [5.718, 4.925, 5.21], "volume_per_cation_site_A3": 36.68, "by_element": {"Y": {"coordination": 5.8, "bond_A": 2.22, "bader_charge_e": 2.26}, "Hf": {"coordination": 5.8, "bond_A": 2.079, "bader_charge_e": 2.73}, "Mo": {"coordination": 5.3, "bond_A": 1.901, "bader_charge_e": 2.9}, "O": {"coordination": 2.8, "bond_A": 2.073, "bader_charge_e": -1.35}}}, "r²SCAN": {"a_b_c_A": [5.753, 4.925, 5.232]}, "PBEsol": {"a_b_c_A": [5.724, 4.924, 5.208]}, "LDA": {"a_b_c_A": [5.64, 4.907, 5.15]}, "gap_eV": {"r²SCAN+rVV10": 2.68, "r²SCAN": 2.67, "PBEsol": 2.4, "LDA": 2.42, "HSE06": 3.69}, "last_filled_and_first_empty_levels'_shifts_from_the_polar_phase_eV": {"HSE06": [-0.35, 0.23]}}}, "r²SCAN+rVV10_structure_of_the_polar_phase": {"cell_A": [[10.49, 0.0, 0.0], [0.0, 10.067, 0.0], [0.0, 0.0, 10.118]], "fractional_positions": {"Y": "0.0126 0.0073 0.9997; 0.5125 0.5041 0.5020", "Hf": "0.0168 0.0091 0.5004; 0.9836 0.2423 0.2519; 0.9849 0.2415 0.7485; 0.0154 0.5084 0.9991; 0.0143 0.5101 0.5000; 0.9806 0.7442 0.2543; 0.9816 0.7413 0.7497; 0.2336 0.0100 0.2493; 0.2336 0.0089 0.7483; 0.2630 0.2385 0.9922; 0.2682 0.2379 0.4984; 0.2342 0.5102 0.7505; 0.2712 0.7449 0.9980; 0.2632 0.7439 0.5034; 0.5170 0.0100 0.0009; 0.5163 0.0048 0.5008; 0.4903 0.2379 0.2540; 0.4842 0.2399 0.7510; 0.5177 0.5073 0.9987; 0.4859 0.7432 0.2489; 0.4850 0.7407 0.7490; 0.7356 0.0100 0.2503; 0.7340 0.0093 0.7504; 0.7673 0.2427 0.0014; 0.7683 0.2414 0.5017; 0.7328 0.5103 0.2502; 0.7337 0.5085 0.7505; 0.7669 0.7402 0.9975; 0.7631 0.7403 0.5005", "Mo": "0.2328 0.5112 0.2483", "O": "0.1368 0.1560 0.1299; 0.1191 0.1460 0.3756; 0.1324 0.1439 0.6229; 0.1251 0.1529 0.8692; 0.0704 0.4213 0.1918; 0.1898 0.4161 0.4168; 0.0702 0.4095 0.6761; 0.1842 0.4124 0.9327; 0.1462 0.6373 0.1323; 0.1144 0.6432 0.3739; 0.1310 0.6450 0.6253; 0.1170 0.6451 0.8785; 0.0724 0.9056 0.1908; 0.1850 0.9121 0.4332; 0.0663 0.9097 0.6802; 0.1912 0.9073 0.9241; 0.3827 0.1182 0.1250; 0.3683 0.0956 0.3745; 0.3826 0.1070 0.6232; 0.3688 0.1022 0.8744; 0.3084 0.3635 0.1872; 0.4300 0.3251 0.4248; 0.3185 0.3431 0.6759; 0.4309 0.3390 0.9332; 0.3817 0.6014 0.1286; 0.3493 0.6061 0.3643; 0.3755 0.6112 0.6286; 0.3691 0.6054 0.8766; 0.3211 0.8444 0.1760; 0.4355 0.8317 0.4325; 0.3188 0.8435 0.6788; 0.4389 0.8376 0.9324; 0.6347 0.1449 0.1256; 0.6178 0.1417 0.3750; 0.6335 0.1448 0.6247; 0.6150 0.1457 0.8766; 0.5636 0.4085 0.1807; 0.6901 0.4034 0.4222; 0.5704 0.4072 0.6948; 0.6854 0.4122 0.9358; 0.6315 0.6442 0.1234; 0.6201 0.6503 0.3707; 0.6351 0.6481 0.6292; 0.6186 0.6453 0.8754; 0.5662 0.9128 0.1827; 0.6848 0.9118 0.4325; 0.5653 0.9118 0.6820; 0.6845 0.9128 0.9327; 0.8780 0.1124 0.1318; 0.8692 0.1064 0.3765; 0.8847 0.1042 0.6254; 0.8612 0.1142 0.8706; 0.8235 0.3479 0.1779; 0.9400 0.3380 0.4332; 0.8196 0.3415 0.6787; 0.9384 0.3391 0.9323; 0.8874 0.6101 0.1244; 0.8658 0.6041 0.3755; 0.8826 0.6050 0.6238; 0.8682 0.5973 0.8749; 0.8171 0.8424 0.1783; 0.9328 0.8389 0.4317; 0.8157 0.8406 0.6800; 0.9287 0.8289 0.9240"}}, "notes_on_the_results": {"doubts": ["Of the Hf and Zr that could have eight bonds in the tetragonal cell, fewer keep them in PBEsol (34%) and LDA (48%) than in r²SCAN+rVV10 (86%). So that cell has distorted there, and part of the difference between the functionals is one of structure."]}, "run_times": ["one phase's search with PET-MAD, and its r²SCAN+rVV10 relaxations in our DFT code, 20 runs (96 atoms): 172 to 498 s each on 8 vCPUs (AMD EPYC 9755, Intel Xeon).", "tighter r²SCAN+rVV10 relaxations of the phases in our DFT code, 15 runs (96 atoms): 73 to 105 s each on 8 vCPUs (AMD EPYC 9755).", "r²SCAN+rVV10 single points in our DFT code, with a search for lower electronic states and Bader charges (96 atoms): 2,075 s on 8 vCPUs (AMD EPYC 9755).", "the phases, bands and saddle relaxed again in r²SCAN, in our DFT code, with steps from PET-MAD (96 atoms): 3,025 s on 8 vCPUs (AMD EPYC 9755).", "tighter r²SCAN relaxations of the phases in our DFT code (96 atoms): 358 s on 8 vCPUs (AMD EPYC 9755).", "r²SCAN single points in our DFT code, with a search for lower electronic states (96 atoms): 931 s on 8 vCPUs (AMD EPYC 9755).", "the phases, bands and saddle relaxed again in PBEsol, in our DFT code, with steps from PET-MAD (96 atoms): 2,164 s on 8 vCPUs (AMD EPYC 9755).", "tighter PBEsol relaxations of the phases in our DFT code (96 atoms): 290 s on 8 vCPUs (AMD EPYC 9755).", "PBEsol single points in our DFT code, with a search for lower electronic states (96 atoms): 373 s on 8 vCPUs (AMD EPYC 9755).", "the phases, bands and saddle relaxed again in LDA, in our DFT code, with steps from PET-MAD (96 atoms): 2,441 s on 8 vCPUs (AMD EPYC 9755).", "tighter LDA relaxations of the phases in our DFT code (96 atoms): 302 s on 8 vCPUs (AMD EPYC 9755).", "LDA single points in our DFT code, with a search for lower electronic states (96 atoms): 238 s on 8 vCPUs (AMD EPYC 9755).", "HSE06 single points in our DFT code, with a search for lower electronic states, 2 runs (96 atoms): 81 to 87 s each on one H100.", "r²SCAN+rVV10 single points in our DFT code, with a search for lower electronic states, 3 runs (96 atoms): 282 to 435 s each on 8 vCPUs (AMD EPYC 9755)."]}